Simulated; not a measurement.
{"subject": "Diffusion of S along the coincidence interface of Ru(0001) with Ta-terminated WC-type TaN(0001)", "series": ["Solutes and the host's own atoms diffusing along the coincidence interface of Ru(0001) with Ta-terminated WC-type TaN(0001), in which the moving element changes", "Diffusion of S along interfaces of Ru (hcp), in which the liner or cap changes"], "method": "Plane-wave PAW r²SCAN, at a cutoff of 510 eV, with no spin–orbit coupling, zero-point energy, tunnelling or entropy. The periodic cell has 187 sites and one defect, 10.8 Å from its images. Its size is fixed, as are the atoms at its second interface, 13.0 Å away through the Ru and 10.9 Å on the other side. The perfect crystal's cell has 96 sites, and meshes that are about as dense. A learned potential proposed the defect's forms and the hops between them, some of several atoms at once, from 4.5 Å into the Ru, where heights are negative, to 1.0 Å beyond the interface. The guest wasn't tried on the sites of the TaN or inside that, where it may lie lower. An optimiser of ours then relaxed on r²SCAN's forces the forms that might be lowest, and the forms and saddles of the lowest routes, aiming at 0.03 eV/Å, on 4 k-points and with a Gaussian smearing of 0.25 eV. Those runs had no spin. It passed by those of the host's hops that the potential, corrected by the case's DFT results, put about 0.3 eV or more under their route's top. Hops in which atoms pass from site to site in a ring round the cell were left out. Each relaxed hop was traced from end to end, in steps that move no atom by more than about 1 Å, so a short one may have no points but its ends and its top. No frequencies were calculated. Each energy is a single point on 25 k-points, with a search for lower electronic states, extrapolated from a smearing of 0.15 eV. There the program solves a few k-points and interpolates to the rest, and the search's trials take a coarser mesh. The other methods are such single points on r²SCAN's deciding structures, on 25 k-points, scaled to their own volume of Ru: PBEsol (480 eV, lengths × 0.9954) and RPBE (480 eV, lengths × 1.0116). Lengths, charges and moments are r²SCAN's. A route is a chain of hops that carries S on without end, at least partly along the named direction, and its migration barrier is its highest point over that defect's lowest form. A guest and its vacancy or extra atom travel together, within about half the cell's width, so routes on which they part are left out. Each activation energy counts from the lowest state in its own cell, so where the interface binds the mover it can have a higher one than the crystal and still carry more. An activation energy adds the cost of forming that defect from the lowest state of S in the same cell, with the host's atoms taken from or given to the perfect crystal.", "known_errors": "In random cases without a gap, a second search, twice as hard and on another potential, changed the easiest direction's value by 0.03 eV on average (2% of the mean value), and by over 0.1 eV in 4 of 32, and the other direction's by 0.02 eV on average (1% of the mean value), and by over 0.1 eV in 3 of 32. In tests, mostly of metals' grain boundaries, a new search in a cell of about twice the area changed the easiest direction's value by 0.15 eV on average (8% of the mean value), and by over 0.1 eV in 7 of 12, and the other direction's by 0.13 eV on average (6% of the mean value), and by over 0.1 eV in 3 of 11. One ordered boundary or interface at 0 K isn't a real one, which is more disordered and has many routes.", "lab_check": "This sort missed its lab check, of activation energies along wires' interfaces. Differences between liners or caps were off by 0.39 eV, or 128% of their measured size. Real liners and caps are often amorphous, and ours are crystals.", "clean_interface": {"method": "r²SCAN", "surface_cells_of_wire_and_partner": [16, 13], "angle_between_their_shortest_lattice_vectors_deg": 13.9, "wire_strain_percent": 0, "partner_principal_strains_percent": [2.2, 2.2], "wire_thickness_A": 13.0, "partner_thickness_A": 10.9, "wire_atoms_in_a_full_layer": 16, "wire_atoms_added_at_the_interface": 0, "wires_outer_layers": [{"atoms": 16, "spacing_from_the_partners_first_layer_A": 2.29}], "pairs_across_the_interface": {"Ru-N": {"shortest_A": 3.73}, "Ru-Ta": {"shortest_A": 2.5, "within_3.79_A": {"pairs_per_nm2": 53.3, "mean_A": 3.03}}}, "work_of_separation_J_m2": 5.61, "work_of_parting_one_layer_within_the_wire_J_m2": 4.87, "found_by": "learned potentials' searches over translations and the number of the wire's atoms, with the lowest forms relaxed in r²SCAN. The orientation and termination were chosen, and the interface was kept sharp."}, "in_the_perfect_crystal": [{"defect": "S on a site", "searched": {"PET-MAD": {"starts": 5, "forms": 1}, "r²SCAN": {"forms": 1}}, "forms": [{"form": "A", "S": {"neighbours_A": {"Ru": [2.36, 2.36, 2.52, 2.52, 2.56, 2.56, 2.81, 2.81, 2.95]}, "next_atom_beyond_those_A": 2.99, "Voronoi_volume_A3": 13.7, "from_the_nearest_Ru_site_A": 0.48, "Bader_charge_e": -0.56}, "over_the_lowest_form_eV": {"r²SCAN": 0.0}}], "lowest_form_over_the_lowest_state_of_S_here_eV": {"r²SCAN": 0.0, "PBEsol": 0.0, "RPBE": 0.0}}, {"defect": "S in place of Ru, with one Ru vacancy", "searched": {"PET-MAD": {"starts": 40, "forms": 14, "paths": 136}, "r²SCAN": {"forms": 2, "paths": 1, "further_tops_looked_at": 6}}, "forms": [{"form": "A", "S": {"neighbours_A": {"Ru": [2.31, 2.31, 2.31, 2.31]}, "next_atom_beyond_those_A": 3.04, "Voronoi_volume_A3": 16.5, "from_the_nearest_Ru_site_A": 1.32, "Bader_charge_e": -0.5}, "emptiest_Ru_site_before_it_was_emptied": {"neighbours_A": {"Ru": [2.64, 2.64, 2.64, 2.64, 2.64, 2.64, 2.7, 2.7, 2.7, 2.7, 2.7, 2.7]}, "next_atom_beyond_those_A": 3.78, "Voronoi_volume_A3": 13.5}, "nearest_atom_to_that_site_now_A": 1.32, "S_to_that_A": 1.32, "over_the_lowest_form_eV": {"r²SCAN": 0.0}}, {"form": "B", "S": {"neighbours_A": {"Ru": [2.24, 2.27, 2.27, 2.59, 2.89, 2.89, 2.9, 2.9]}, "next_atom_beyond_those_A": 3.5, "Voronoi_volume_A3": 16.3, "from_the_nearest_Ru_site_A": 1.36, "Bader_charge_e": -0.49}, "emptiest_Ru_site_before_it_was_emptied": {"neighbours_A": {"Ru": [2.64, 2.64, 2.64, 2.64, 2.64, 2.64, 2.7, 2.7, 2.7, 2.7, 2.7, 2.7]}, "next_atom_beyond_those_A": 3.78, "Voronoi_volume_A3": 13.5}, "nearest_atom_to_that_site_now_A": 1.36, "S_to_that_A": 1.36, "over_the_lowest_form_eV": {"r²SCAN": 0.03}}], "lowest_form_over_the_lowest_state_of_S_here_eV": {"r²SCAN": 1.75, "PBEsol": 2.05, "RPBE": 1.69}, "main_hops": [{"hop": 1, "between_forms": ["A", "B"], "atoms_that_move_A": [["Ru", 2.58], ["S", 1.38]], "S_at_the_top": {"neighbours_A": {"Ru": [2.24, 2.34, 2.37, 2.37, 2.38]}, "next_atom_beyond_those_A": 2.7, "Voronoi_volume_A3": 12.3, "Bader_charge_e": -0.58}, "top_over_its_two_ends_eV": {"r²SCAN": [1.63, 1.6]}, "top_over_the_lowest_form_eV": {"r²SCAN": 1.63}}], "lowest_route_in_any_direction": {"hops_in_a_repeat": 4, "repeat_A": 4.26, "highest_hop": 1, "migration_barrier_eV": {"r²SCAN": 1.63, "PBEsol": 1.6, "RPBE": 1.5}}}, {"defect": "S as an interstitial, or on a site beside an interstitial Ru atom", "searched": {"PET-MAD": {"starts": 57, "forms": 5, "paths": 52}, "r²SCAN": {"forms": 2, "paths": 1}}, "forms": [{"form": "A", "S": {"neighbours_A": {"Ru": [2.12, 2.12, 2.12, 2.13, 2.13, 2.13]}, "next_atom_beyond_those_A": 3.34, "Voronoi_volume_A3": 9.6, "from_the_nearest_Ru_site_A": 1.89, "Bader_charge_e": -0.52}, "over_the_lowest_form_eV": {"r²SCAN": 0.0}}, {"form": "B", "S": {"neighbours_A": {"Ru": [2.03, 2.06, 2.07, 2.07]}, "next_atom_beyond_those_A": 2.79, "Voronoi_volume_A3": 11.5, "from_the_nearest_Ru_site_A": 1.49, "Bader_charge_e": -0.34}, "over_the_lowest_form_eV": {"r²SCAN": 0.59}}], "lowest_form_over_the_lowest_state_of_S_here_eV": {"r²SCAN": 2.09, "PBEsol": 2.24, "RPBE": 1.9}, "main_hops": [{"hop": 1, "between_forms": ["A", "B"], "atoms_that_move_A": [["S", 1.62]], "S_at_the_top": {"neighbours_A": {"Ru": [2.02, 2.02, 2.03]}, "next_atom_beyond_those_A": 2.31, "Voronoi_volume_A3": 10.7, "Bader_charge_e": -0.45}, "top_over_its_two_ends_eV": {"r²SCAN": [0.9, 0.31]}, "top_over_the_lowest_form_eV": {"r²SCAN": 0.9}}], "lowest_route_in_any_direction": {"hops_in_a_repeat": 2, "repeat_A": 2.7, "highest_hop": 1, "migration_barrier_eV": {"r²SCAN": 0.9, "PBEsol": 0.99, "RPBE": 0.85}}}], "at_the_interface": [{"defect": "S on a site", "searched": {"PET-MAD": {"starts": 28, "forms": 14}, "r²SCAN": {"forms": 1}}, "forms": [{"form": "A", "S": {"height_A": -1.56, "neighbours_A": {"Ru": [2.3, 2.32, 2.44, 2.47, 2.69, 2.71, 2.8, 2.93, 2.97], "Ta": [2.52]}, "next_atom_beyond_those_A": 3.45, "Voronoi_volume_A3": 13.3, "from_the_nearest_Ru_site_A": 0.47, "Bader_charge_e": -0.74}, "over_the_lowest_form_eV": {"r²SCAN": 0.0}}], "lowest_form_over_the_lowest_state_of_S_here_eV": {"r²SCAN": 0.0, "PBEsol": 0.0, "RPBE": 0.0}}, {"defect": "S in place of Ru, with one Ru vacancy", "searched": {"PET-MAD": {"starts": 292, "forms": 296, "paths": 527}, "r²SCAN": {"forms": 30, "paths": 8, "further_tops_looked_at": 21}}, "forms": [{"form": "A", "S": {"height_A": -0.86, "neighbours_A": {"Ru": [2.32, 2.36, 2.57], "Ta": [2.44, 2.45]}, "next_atom_beyond_those_A": 3.04, "Voronoi_volume_A3": 16.4, "from_the_nearest_Ru_site_A": 1.11, "Bader_charge_e": -0.92}, "emptiest_Ru_site_before_it_was_emptied": {"height_A": -1.25, "neighbours_A": {"Ta": [2.5], "Ru": [2.56, 2.6, 2.63, 2.64, 2.64, 2.64, 2.71, 2.73, 2.79]}, "next_atom_beyond_those_A": 3.45, "Voronoi_volume_A3": 14.2}, "nearest_atom_to_that_site_now_A": 1.67, "S_to_that_A": 1.67, "over_the_lowest_form_eV": {"r²SCAN": 0.0}}, {"form": "B", "S": {"height_A": -1.39, "neighbours_A": {"Ru": [2.32, 2.33, 2.34, 2.4, 2.47, 2.78, 2.96], "Ta": [2.67]}, "next_atom_beyond_those_A": 3.28, "Voronoi_volume_A3": 13.9, "from_the_nearest_Ru_site_A": 0.35, "Bader_charge_e": -0.72}, "emptiest_Ru_site_before_it_was_emptied": {"height_A": -1.11, "neighbours_A": {"Ru": [2.63, 2.63, 2.65, 2.65, 2.65, 2.67, 2.69, 2.74, 2.85], "Ta": [2.74, 2.75, 3.14]}, "next_atom_beyond_those_A": 3.76, "Voronoi_volume_A3": 14.3}, "nearest_atom_to_that_site_now_A": 2.37, "S_to_that_A": 2.67, "over_the_lowest_form_eV": {"r²SCAN": 1.53}}, {"form": "C", "S": {"height_A": -0.76, "neighbours_A": {"Ru": [2.32, 2.34, 2.39, 2.68], "Ta": [2.45, 2.5, 2.91]}, "next_atom_beyond_those_A": 2.98, "Voronoi_volume_A3": 13.7, "from_the_nearest_Ru_site_A": 0.37, "Bader_charge_e": -0.95}, "emptiest_Ru_site_before_it_was_emptied": {"height_A": -1.11, "neighbours_A": {"Ru": [2.63, 2.63, 2.65, 2.65, 2.65, 2.67, 2.69, 2.74, 2.85], "Ta": [2.74, 2.75, 3.14]}, "next_atom_beyond_those_A": 3.76, "Voronoi_volume_A3": 14.3}, "nearest_atom_to_that_site_now_A": 1.91, "S_to_that_A": 2.56, "host_atoms_well_off_their_sites": 1, "over_the_lowest_form_eV": {"r²SCAN": 1.98}}, {"form": "D", "S": {"height_A": -1.37, "neighbours_A": {"Ru": [2.26, 2.28, 2.29, 2.34, 2.68, 2.88], "Ta": [2.51]}, "next_atom_beyond_those_A": 3.33, "Voronoi_volume_A3": 14.1, "from_the_nearest_Ru_site_A": 1.2, "Bader_charge_e": -0.71}, "emptiest_Ru_site_before_it_was_emptied": {"height_A": -1.16, "neighbours_A": {"Ta": [2.52, 3.14, 3.21], "Ru": [2.62, 2.62, 2.63, 2.63, 2.67, 2.69, 2.74, 2.76, 2.79]}, "next_atom_beyond_those_A": 3.67, "Voronoi_volume_A3": 14.3}, "nearest_atom_to_that_site_now_A": 1.65, "S_to_that_A": 2.04, "host_atoms_well_off_their_sites": 5, "over_the_lowest_form_eV": {"r²SCAN": 2.01}}, {"form": "E", "S": {"height_A": -0.75, "neighbours_A": {"Ru": [2.3, 2.31, 2.34, 2.36, 2.82], "Ta": [2.54, 2.63, 2.66]}, "next_atom_beyond_those_A": 3.03, "Voronoi_volume_A3": 12.8, "from_the_nearest_Ru_site_A": 0.61, "Bader_charge_e": -0.96}, "emptiest_Ru_site_before_it_was_emptied": {"height_A": -1.11, "neighbours_A": {"Ru": [2.63, 2.63, 2.65, 2.65, 2.65, 2.67, 2.69, 2.74, 2.85], "Ta": [2.74, 2.75, 3.14]}, "next_atom_beyond_those_A": 3.76, "Voronoi_volume_A3": 14.3}, "nearest_atom_to_that_site_now_A": 2.24, "S_to_that_A": 2.97, "host_atoms_well_off_their_sites": 1, "over_the_lowest_form_eV": {"r²SCAN": 2.1}}], "lowest_form_over_the_lowest_state_of_S_here_eV": {"r²SCAN": 0.67, "PBEsol": 0.92, "RPBE": 0.65}, "main_hops": [{"hop": 1, "between_forms": ["D", "B"], "atoms_that_move_A": [["Ru", 1.87], ["S", 1.77]], "S_at_the_top": {"height_A": -0.79, "neighbours_A": {"Ru": [2.18, 2.2, 2.21, 2.69], "Ta": [2.5, 2.61, 2.73]}, "next_atom_beyond_those_A": 3.17, "Voronoi_volume_A3": 12.8, "Bader_charge_e": -0.93}, "top_over_its_two_ends_eV": {"r²SCAN": [0.68, 1.16]}, "top_over_the_lowest_form_eV": {"r²SCAN": 2.69}}, {"hop": 2, "between_forms": ["E", "C"], "atoms_that_move_A": [["Ru", 2.16], ["Ru", 0.84]], "Ru_at_the_top": {"height_A": -1.15, "neighbours_A": {"S": [2.34], "Ru": [2.49, 2.52, 2.78, 2.78, 2.85], "Ta": [2.5]}, "next_atom_beyond_those_A": 3.24, "Voronoi_volume_A3": 16.8, "Bader_charge_e": -0.18}, "top_over_its_two_ends_eV": {"r²SCAN": [0.97, 1.09]}, "top_over_the_lowest_form_eV": {"r²SCAN": 3.07}}], "lowest_route_along_[2-1-10]": {"highest_hop": 2, "migration_barrier_eV": {"r²SCAN": 3.07, "PBEsol": 3.08, "RPBE": 2.82}}, "lowest_route_along_[01-10]": {"highest_hop": 2, "migration_barrier_eV": {"r²SCAN": 3.07, "PBEsol": 3.08, "RPBE": 2.82}}}, {"defect": "S as an interstitial, or on a site beside an interstitial Ru atom", "searched": {"PET-MAD": {"starts": 188, "forms": 51, "paths": 716}, "r²SCAN": {"forms": 8, "paths": 8, "further_tops_looked_at": 18}}, "forms": [{"form": "A", "S": {"height_A": -0.05, "neighbours_A": {"Ru": [2.16, 2.16, 2.16], "Ta": [2.36, 2.36, 2.36]}, "next_atom_beyond_those_A": 3.19, "Voronoi_volume_A3": 12.0, "from_the_nearest_Ru_site_A": 1.94, "Bader_charge_e": -1.06}, "over_the_lowest_form_eV": {"r²SCAN": 0.0}}, {"form": "B", "S": {"height_A": -1.69, "neighbours_A": {"Ru": [2.11, 2.16, 2.19, 2.22, 2.22]}, "next_atom_beyond_those_A": 2.76, "Voronoi_volume_A3": 11.3, "from_the_nearest_Ru_site_A": 1.04, "Bader_charge_e": -0.55}, "Ru_atom_farthest_off_a_site": {"height_A": -0.6, "neighbours_A": {"S": [2.11], "Ru": [2.33, 2.4], "Ta": [2.36]}, "next_atom_beyond_those_A": 2.65, "Voronoi_volume_A3": 13.3, "from_the_nearest_Ru_site_A": 1.08}, "S_to_that_A": 2.11, "host_atoms_well_off_their_sites": 1, "over_the_lowest_form_eV": {"r²SCAN": 1.3}}, {"form": "C", "S": {"height_A": -1.72, "neighbours_A": {"Ru": [2.1, 2.16, 2.19, 2.21, 2.21]}, "next_atom_beyond_those_A": 2.63, "Voronoi_volume_A3": 11.1, "from_the_nearest_Ru_site_A": 1.28, "Bader_charge_e": -0.55}, "host_atoms_well_off_their_sites": 1, "over_the_lowest_form_eV": {"r²SCAN": 1.32}}], "lowest_form_over_the_lowest_state_of_S_here_eV": {"r²SCAN": 0.72, "PBEsol": 0.82, "RPBE": 0.57}, "main_hops": [{"hop": 1, "between_forms": ["B", "one that isn't listed"], "atoms_that_move_A": [["S", 2.72], ["Ru", 1.1]], "S_at_the_top": {"height_A": -1.57, "neighbours_A": {"Ru": [2.06, 2.1, 2.14, 2.16]}, "next_atom_beyond_those_A": 2.79, "Voronoi_volume_A3": 11.7, "Bader_charge_e": -0.5}, "top_over_the_lowest_form_eV": {"r²SCAN": 2.44}}, {"hop": 2, "between_forms": ["B", "C"], "atoms_that_move_A": [["S", 2.83], ["Ru", 1.18], ["Ru", 0.87]], "S_at_the_top": {"height_A": -1.66, "neighbours_A": {"Ru": [2.07, 2.11, 2.12, 2.31, 2.41, 2.53]}, "next_atom_beyond_those_A": 2.81, "Voronoi_volume_A3": 11.0, "Bader_charge_e": -0.59}, "top_over_its_two_ends_eV": {"r²SCAN": [1.15, 1.13]}, "top_over_the_lowest_form_eV": {"r²SCAN": 2.45}}], "lowest_route_along_[2-1-10]": {"hops_in_a_repeat": 10, "repeat_A": {"[2-1-10]": 10.82, "[01-10]": 0.0}, "highest_hop": 2, "migration_barrier_eV": {"r²SCAN": 2.45, "PBEsol": 2.59, "RPBE": 2.31}}, "lowest_route_along_[01-10]": {"hops_in_a_repeat": 10, "repeat_A": {"[2-1-10]": 5.41, "[01-10]": 9.37}, "highest_hop": 2, "migration_barrier_eV": {"r²SCAN": 2.45, "PBEsol": 2.59, "RPBE": 2.31}}}], "result": {"in the perfect crystal": {"carried_in_r²SCAN_by": "S as an interstitial, or on a site beside an interstitial Ru atom", "activation_energy_eV": {"r²SCAN": 2.99, "PBEsol": 3.23, "RPBE": 2.76}}, "along [2-1-10]": {"carried_in_r²SCAN_by": "S as an interstitial, or on a site beside an interstitial Ru atom", "activation_energy_eV": {"r²SCAN": 3.17, "PBEsol": 3.41, "RPBE": 2.88}}, "along [01-10]": {"carried_in_r²SCAN_by": "S as an interstitial, or on a site beside an interstitial Ru atom", "activation_energy_eV": {"r²SCAN": 3.17, "PBEsol": 3.41, "RPBE": 2.88}}, "segregation_energy_eV_negative_if_bound": {"r²SCAN": -1.83, "PBEsol": -1.83, "RPBE": -1.65}, "easiest_top_over_the_lowest_state_in_the_perfect_crystal_eV": {"r²SCAN": 1.34, "PBEsol": 1.58, "RPBE": 1.23}, "easiest_direction_less_the_perfect_crystal_eV": {"r²SCAN": 0.18, "PBEsol": 0.18, "RPBE": 0.12}, "agreement": "The methods agree on the sign. In r²SCAN, PBEsol and RPBE the activation energy is higher along the interface. They span 0.06 eV, or 33% of the largest.", "with_the_segregation_energy_counted": {"about": "That difference plus the segregation energy is the change in the activation energy of the flux of S, while it's dilute and in equilibrium with the perfect crystal. A strongly bound one soon fills its sites, and then gains less.", "easiest_direction_less_the_perfect_crystal_eV": {"r²SCAN": -1.65, "PBEsol": -1.65, "RPBE": -1.53}, "agreement": "The methods agree on the sign. In r²SCAN, PBEsol and RPBE that flux has a lower activation energy along the interface. They span 0.12 eV, or 7% of the largest."}, "log10_rates": {"about": "The common logarithm of (kT/h) exp(−E/kT), per second, with that activation energy as E. The prefactor is assumed, and entropies and correlation are left out, so it may be off by a few powers of ten.", "at_100_C": {"easiest direction": {"r²SCAN": -29.9, "PBEsol": -33.2, "RPBE": -26.0, "spread": 7.2}, "perfect crystal": {"r²SCAN": -27.5, "PBEsol": -30.7, "RPBE": -24.4, "spread": 6.3}}, "at_400_C": {"easiest direction": {"r²SCAN": -10.6, "PBEsol": -12.4, "RPBE": -8.4, "spread": 4.0}, "perfect crystal": {"r²SCAN": -9.2, "PBEsol": -11.0, "RPBE": -7.5, "spread": 3.5}}}}, "structures": {"of": "S as an interstitial, or on a site beside an interstitial Ru atom, at the interface, relaxed in r²SCAN", "cell_A": [[10.8172, 0.0, 0.0], [-5.4086, 9.368, 0.0], [-5.4086, 3.1227, 23.8692]], "interface_at_z_A": 11.93, "symbols": "N N N N N N N N N N N N N Ta Ta Ta Ta Ta Ta Ta Ta Ta Ta Ta Ta Ta Ru Ru Ru Ru Ru Ru Ru Ru Ru Ru Ru Ru Ru Ru Ru Ru Ta Ta Ta Ta Ta Ta Ta Ta Ta Ta Ta Ta Ta N N N N N N N N N N N N N Ta Ta Ta Ta Ta Ta Ta Ta Ta Ta Ta Ta Ta N N N N N N N N N N N N N Ta Ta Ta Ta Ta Ta Ta Ta Ta Ta Ta Ta Ta Ru Ru Ru Ru Ru Ru Ru Ru Ru Ru Ru Ru Ru Ru Ru Ru Ru Ru Ru Ru Ru Ru Ru Ru Ru Ru Ru Ru Ru Ru Ru Ru Ru Ru Ru Ru Ru Ru Ru Ru Ru Ru Ru Ru Ru Ru Ru Ru Ru Ru Ru Ru Ru Ru Ru Ru Ru Ru Ru Ru Ru Ru Ru Ru Ru Ru Ru Ru Ru Ru Ru Ru Ru Ru Ru Ru Ru Ru Ru Ru S", "lowest_form_A": [[-4.16, 4.31, 20.25], [-6.24, 6.51, 20.22], [3.75, 3.62, 20.25], [2.49, 8.67, 20.22], [1.67, 5.8, 20.26], [0.85, 2.87, 20.22], [0.4, 10.81, 20.25], [-0.45, 7.92, 20.26], [-1.23, 5.02, 20.26], [-7.48, 11.51, 20.22], [-2.53, 10.08, 20.22], [-3.35, 7.19, 20.22], [-5.41, 9.37, 20.2], [-2.44, 3.79, 21.71], [-4.62, 5.99, 21.71], [5.4, 3.12, 21.71], [-6.66, 8.22, 21.67], [3.34, 5.36, 21.71], [-2.89, 11.74, 21.71], [-8.73, 10.37, 21.71], [1.23, 7.56, 21.71], [0.52, 4.52, 21.71], [-5.78, 11.02, 21.67], [-0.91, 9.58, 21.71], [-1.76, 6.65, 21.71], [-3.8, 8.86, 21.67], [-4.06, 8.63, 0.07], [-0.05, 1.54, 0.07], [-1.35, 3.87, 0.1], [-2.65, 6.15, 0.1], [-1.39, 8.6, 0.1], [2.66, 1.69, 0.11], [1.4, 4.0, 0.1], [-0.0, 6.24, 0.09], [1.24, 8.59, 0.1], [5.3, 1.58, 0.25], [4.12, 3.98, 0.25], [2.72, 6.27, 0.1], [4.09, 8.56, 0.07], [8.02, 1.46, 0.11], [6.79, 3.8, 0.25], [5.54, 6.21, 0.11], [-2.47, 3.8, 13.09], [-4.67, 5.97, 13.09], [5.4, 3.12, 13.1], [-6.62, 8.21, 13.1], [3.34, 5.33, 13.09], [2.57, 2.34, 13.09], [2.09, 10.42, 13.09], [1.38, 7.7, 13.12], [0.56, 4.32, 13.11], [-5.8, 10.99, 13.1], [-0.89, 9.6, 13.09], [-1.96, 6.72, 13.11], [-3.81, 8.89, 13.1], [-4.17, 4.31, 14.55], [4.57, 6.51, 14.58], [3.75, 3.6, 14.55], [2.53, 8.7, 14.61], [1.69, 5.76, 14.55], [0.85, 2.83, 14.61], [0.4, 10.82, 14.55], [-0.43, 7.95, 14.54], [-1.27, 5.02, 14.54], [-2.06, 2.15, 14.58], [-2.52, 10.07, 14.58], [-3.39, 7.21, 14.61], [-5.41, 9.37, 14.61], [-2.5, 3.84, 15.97], [-4.59, 6.0, 15.98], [5.4, 3.12, 15.97], [-6.66, 8.17, 15.98], [3.32, 5.29, 15.97], [2.5, 2.4, 15.98], [2.08, 10.34, 15.98], [1.24, 7.45, 15.96], [0.42, 4.57, 15.96], [-5.82, 11.04, 15.98], [-0.84, 9.6, 15.97], [-1.67, 6.72, 15.96], [-3.76, 8.88, 15.98], [-4.16, 4.32, 17.4], [-6.25, 6.48, 17.4], [3.74, 3.61, 17.4], [2.48, 8.65, 17.4], [1.66, 5.77, 17.4], [0.84, 2.89, 17.4], [0.4, 10.81, 17.4], [-0.42, 7.92, 17.4], [-1.25, 5.04, 17.4], [-7.49, 11.53, 17.4], [-2.5, 10.09, 17.4], [-3.33, 7.19, 17.4], [-5.41, 9.37, 17.4], [-2.49, 3.84, 18.84], [-4.58, 6.0, 18.83], [5.4, 3.12, 18.84], [-6.66, 8.17, 18.82], [3.33, 5.29, 18.84], [-2.91, 11.78, 18.83], [-8.75, 10.33, 18.83], [1.24, 7.45, 18.84], [0.42, 4.57, 18.84], [-5.82, 11.05, 18.82], [-0.84, 9.6, 18.84], [-1.67, 6.72, 18.84], [-3.75, 8.88, 18.82], [-5.41, 9.37, 2.23], [-1.38, 2.3, 2.24], [-2.7, 4.66, 2.26], [-4.04, 7.05, 2.26], [-2.73, 9.41, 2.24], [1.32, 2.35, 2.25], [-0.01, 4.68, 2.21], [-1.36, 7.03, 2.21], [-0.03, 9.36, 2.26], [4.02, 2.37, 2.31], [2.71, 4.7, 2.26], [1.36, 7.03, 2.21], [2.71, 9.34, 2.26], [6.75, 2.3, 2.31], [5.45, 4.7, 2.31], [4.1, 7.02, 2.24], [4.06, 8.58, 4.36], [8.11, 1.54, 4.37], [6.76, 3.89, 4.39], [5.42, 6.26, 4.37], [-4.06, 8.6, 4.36], [-0.01, 1.56, 4.36], [-1.36, 3.89, 4.35], [-2.7, 6.25, 4.35], [-1.37, 8.59, 4.35], [2.68, 1.57, 4.37], [1.34, 3.9, 4.35], [-0.0, 6.24, 4.32], [1.35, 8.58, 4.35], [5.39, 1.56, 4.39], [4.06, 3.91, 4.39], [2.71, 6.25, 4.35], [2.72, 9.36, 6.52], [6.76, 2.34, 6.53], [5.4, 4.69, 6.53], [4.07, 7.02, 6.52], [-5.41, 9.37, 6.51], [-1.37, 2.33, 6.52], [-2.72, 4.69, 6.48], [-4.06, 7.04, 6.52], [-2.71, 9.38, 6.52], [1.33, 2.33, 6.52], [-0.02, 4.67, 6.47], [-1.36, 7.04, 6.47], [0.01, 9.37, 6.48], [4.05, 2.34, 6.53], [2.7, 4.67, 6.48], [1.37, 7.02, 6.47], [4.08, 8.57, 8.65], [8.11, 1.54, 8.66], [6.76, 3.91, 8.65], [5.43, 6.26, 8.65], [-4.06, 8.62, 8.65], [-0.03, 1.55, 8.65], [-1.42, 3.88, 8.57], [-2.73, 6.26, 8.57], [-1.34, 8.65, 8.57], [2.68, 1.57, 8.65], [1.34, 3.88, 8.57], [-0.0, 6.24, 8.51], [1.38, 8.59, 8.57], [5.42, 1.55, 8.65], [4.04, 3.9, 8.65], [2.75, 6.2, 8.57], [2.73, 9.26, 10.87], [6.72, 2.36, 10.79], [5.41, 4.64, 10.79], [4.08, 6.94, 10.82], [-5.41, 9.37, 10.81], [-1.44, 2.36, 10.82], [-2.76, 4.76, 10.79], [-3.98, 7.1, 10.87], [-2.65, 9.43, 10.82], [1.24, 2.37, 10.87], [-0.04, 4.55, 10.54], [-1.45, 7.13, 10.54], [0.1, 9.38, 10.79], [4.09, 2.36, 10.79], [2.66, 4.59, 10.79], [1.49, 7.06, 10.54], [-0.0, 6.24, 11.88]], "top_of_the_easiest_route_A": [[-4.16, 4.31, 20.25], [-6.24, 6.51, 20.22], [3.75, 3.62, 20.25], [2.49, 8.67, 20.22], [1.67, 5.8, 20.26], [0.85, 2.87, 20.22], [0.4, 10.81, 20.25], [-0.45, 7.92, 20.26], [-1.23, 5.02, 20.26], [-7.48, 11.51, 20.22], [-2.53, 10.08, 20.22], [-3.35, 7.19, 20.22], [-5.41, 9.37, 20.2], [-2.44, 3.79, 21.71], [-4.62, 5.99, 21.71], [5.4, 3.12, 21.71], [-6.66, 8.22, 21.67], [3.34, 5.36, 21.71], [-2.89, 11.74, 21.71], [-8.73, 10.37, 21.71], [1.23, 7.56, 21.71], [0.52, 4.52, 21.71], [-5.78, 11.02, 21.67], [-0.91, 9.58, 21.71], [-1.76, 6.65, 21.71], [-3.8, 8.86, 21.67], [-4.06, 8.63, 0.07], [-0.05, 1.54, 0.07], [-1.35, 3.87, 0.1], [-2.65, 6.15, 0.1], [-1.39, 8.6, 0.1], [2.66, 1.69, 0.11], [1.4, 4.0, 0.1], [-0.0, 6.24, 0.09], [1.24, 8.59, 0.1], [5.3, 1.58, 0.25], [4.12, 3.98, 0.25], [2.72, 6.27, 0.1], [4.09, 8.56, 0.07], [8.02, 1.46, 0.11], [6.79, 3.8, 0.25], [5.54, 6.21, 0.11], [-2.39, 3.98, 13.23], [-4.59, 6.1, 13.08], [5.49, 3.24, 13.09], [-6.65, 8.31, 13.08], [3.36, 5.46, 13.08], [2.6, 2.58, 13.2], [2.12, 10.45, 13.17], [1.29, 7.65, 13.1], [0.55, 4.72, 13.12], [-5.81, 11.16, 13.1], [-0.81, 9.78, 13.08], [-1.66, 6.89, 13.04], [-3.77, 8.97, 13.06], [-4.11, 4.42, 14.59], [4.6, 6.6, 14.57], [3.81, 3.74, 14.58], [2.53, 8.76, 14.6], [1.72, 5.91, 14.58], [0.87, 2.99, 14.58], [0.45, 10.91, 14.6], [-0.4, 8.06, 14.54], [-1.17, 5.17, 14.57], [-2.04, 2.25, 14.62], [-2.49, 10.19, 14.55], [-3.33, 7.3, 14.53], [-5.4, 9.48, 14.56], [-2.46, 3.92, 16.01], [-4.55, 6.08, 15.96], [5.44, 3.2, 15.98], [-6.63, 8.25, 15.97], [3.36, 5.38, 15.98], [2.52, 2.49, 15.99], [2.1, 10.41, 16.0], [1.27, 7.54, 15.98], [0.45, 4.66, 15.98], [-5.8, 11.13, 15.97], [-0.82, 9.69, 15.97], [-1.64, 6.81, 15.95], [-3.73, 8.97, 15.95], [-4.14, 4.38, 17.42], [-6.22, 6.54, 17.4], [3.77, 3.67, 17.41], [2.5, 8.7, 17.41], [1.68, 5.83, 17.41], [0.85, 2.95, 17.41], [0.42, 10.86, 17.42], [-0.41, 7.98, 17.4], [-1.22, 5.11, 17.41], [-7.47, 11.58, 17.42], [-2.49, 10.14, 17.4], [-3.31, 7.26, 17.39], [-5.39, 9.42, 17.39], [-2.48, 3.87, 18.85], [-4.57, 6.03, 18.83], [5.41, 3.15, 18.85], [-6.65, 8.2, 18.82], [3.34, 5.32, 18.84], [-2.9, 11.8, 18.84], [-8.74, 10.35, 18.84], [1.24, 7.48, 18.84], [0.43, 4.6, 18.84], [-5.81, 11.08, 18.82], [-0.84, 9.63, 18.84], [-1.66, 6.75, 18.84], [-3.74, 8.91, 18.81], [-5.43, 9.32, 2.22], [-1.4, 2.25, 2.24], [-2.71, 4.61, 2.26], [-4.05, 6.99, 2.25], [-2.74, 9.36, 2.23], [1.3, 2.3, 2.25], [-0.02, 4.63, 2.21], [-1.37, 6.98, 2.21], [-0.04, 9.32, 2.26], [4.0, 2.32, 2.31], [2.7, 4.65, 2.26], [1.34, 6.98, 2.22], [2.69, 9.29, 2.24], [6.73, 2.25, 2.31], [5.43, 4.64, 2.32], [4.08, 6.97, 2.24], [4.01, 8.48, 4.33], [8.06, 1.44, 4.36], [6.73, 3.8, 4.41], [5.38, 6.16, 4.38], [-4.08, 8.5, 4.33], [-0.04, 1.46, 4.34], [-1.39, 3.8, 4.34], [-2.73, 6.15, 4.35], [-1.39, 8.49, 4.34], [2.66, 1.48, 4.35], [1.32, 3.83, 4.34], [-0.03, 6.15, 4.32], [1.32, 8.48, 4.35], [5.36, 1.46, 4.38], [4.02, 3.83, 4.41], [2.68, 6.16, 4.36], [2.66, 9.22, 6.53], [6.71, 2.2, 6.54], [5.37, 4.55, 6.56], [4.0, 6.89, 6.54], [-5.46, 9.17, 6.4], [-1.45, 2.21, 6.46], [-2.76, 4.54, 6.5], [-4.1, 6.91, 6.49], [-2.75, 9.23, 6.47], [1.34, 2.22, 6.46], [-0.06, 4.53, 6.48], [-1.4, 6.88, 6.47], [-0.04, 9.21, 6.5], [4.01, 2.21, 6.51], [2.64, 4.55, 6.52], [1.32, 6.88, 6.5], [4.0, 8.43, 8.66], [8.0, 1.37, 8.66], [6.69, 3.7, 8.75], [5.36, 6.12, 8.64], [-4.12, 8.48, 8.58], [-0.04, 1.34, 8.38], [-1.5, 3.72, 8.57], [-2.8, 6.08, 8.55], [-1.4, 8.4, 8.56], [2.64, 1.4, 8.6], [1.28, 3.71, 8.59], [-0.04, 6.02, 8.54], [1.31, 8.38, 8.62], [5.33, 1.34, 8.6], [3.98, 3.75, 8.66], [2.66, 6.06, 8.66], [2.58, 9.08, 10.85], [6.33, 1.86, 10.9], [5.27, 4.52, 10.8], [4.05, 6.83, 10.83], [-5.5, 9.26, 10.86], [-2.22, 2.46, 11.21], [-2.96, 4.82, 10.93], [-4.08, 7.02, 10.72], [-2.67, 9.18, 10.72], [1.54, 2.01, 11.12], [-0.22, 4.45, 10.81], [-1.4, 6.74, 10.52], [-0.1, 8.93, 10.78], [3.97, 2.24, 10.72], [2.64, 4.43, 10.81], [1.24, 6.69, 10.74], [-0.4, 2.22, 10.28]]}, "run_times": ["search for forms and paths on the learned potential PET-MAD, 29 runs (95 to 188 atoms): 2 to 3,604 s each on 8 vCPUs (AMD EPYC, Intel Xeon).", "search for forms and paths on the learned potential PET-MAD, 2 runs (186 to 188 atoms): 4,212 to 10,917 s each on 16 vCPUs (AMD EPYC, Intel Xeon).", "force constants on the learned potential PET-MAD, from which DFT's optimiser starts, 20 runs (186 to 188 atoms): 53 to 467 s each on 8 vCPUs (AMD EPYC, Intel Xeon).", "r²SCAN relaxations of forms, paths and saddles in the DFT code, 29 runs (186 to 188 atoms): 17 to 347 s each on one H100.", "r²SCAN single point, with a search for lower electronic states, in the DFT code, 13 runs (186 to 188 atoms): 92 to 117 s each on one H100.", "PBEsol stresses of the perfect crystal, for its lattice, in the DFT code (2 atoms): 13 s on 16 vCPUs (AMD EPYC).", "PBEsol single point, with a search for lower electronic states, in the DFT code, 6 runs (186 to 188 atoms): 46 to 56 s each on one H100.", "RPBE stresses of the perfect crystal, for its lattice, in the DFT code (2 atoms): 13 s on 16 vCPUs (AMD EPYC).", "RPBE single point, with a search for lower electronic states, in the DFT code, 6 runs (186 to 188 atoms): 48 to 61 s each on one H100.", "r²SCAN single point, with a search for lower electronic states, in the DFT code (187 atoms): 1,473 s on 16 vCPUs (AMD EPYC).", "PBEsol single point, with a search for lower electronic states, in the DFT code (187 atoms): 732 s on 16 vCPUs (AMD EPYC).", "RPBE single point, with a search for lower electronic states, in the DFT code (187 atoms): 867 s on 16 vCPUs (AMD EPYC).", "r²SCAN relaxations of forms, paths and saddles in the DFT code, 9 runs (95 to 97 atoms): 242 to 1,230 s each on 8 vCPUs (AMD EPYC 9755, Intel Xeon).", "r²SCAN single point, with a search for lower electronic states, in the DFT code, 8 runs (95 to 97 atoms): 584 to 1,273 s each on 8 vCPUs (AMD EPYC, AMD EPYC 9755).", "PBEsol single point, with a search for lower electronic states, in the DFT code, 7 runs (95 to 97 atoms): 355 to 734 s each on 8 vCPUs (AMD EPYC, AMD EPYC 9755, Intel Xeon).", "RPBE single point, with a search for lower electronic states, in the DFT code, 7 runs (95 to 97 atoms): 338 to 757 s each on 8 vCPUs (AMD EPYC, AMD EPYC 9755, Intel Xeon, Intel Xeon 6975P-C)."]}